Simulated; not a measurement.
{"formula": "La2NiAu2", "space_group": "C2/m", "property": "optical response and colour of a metal", "method": {"name": "r²SCAN", "program": "dft", "known_error": "In our tests on 21 metals, its reflectance near 633 nm missed the measured one by 4 percentage points in the median, but by 19 to 28 in copper, TiN and AuAl₂, and in an earlier test by 38 in VN."}, "notes": ["The spectrum is that of independent particles, without local fields or spin–orbit coupling. The free electrons' damping isn't calculated, but taken as 0.1 eV. The transitions between bands are smeared by 0.1 eV, and their lifetimes, which would smooth peaks and dips, are left out.", "A reflectance is a flat surface's at normal incidence, and the colour is that of its mirror reflection in daylight. They and ε are means over polarisations. The film is free-standing and has that mean ε, and the sunlight is AM1.5G. The sphere is far smaller than the wavelength, and a value for a range is a mean over photon energy.", "r²SCAN puts the filled d bands of Au too high, so any transitions from them begin too low, in a true metal by some tenths of an eV. r²SCAN misplaces the f levels of La, so the transitions from or to them are unreliable.", "The lowest plasmon is taken as the first energy at which ε₁ rises through zero with an ε₂ under 2, or under 5 if that zero is sharp. The strongest peak of energy loss can lie far higher. Over 8 eV ε₁ often grazes zero, so the plasmon can be many eV wide, and another zero could have counted. Its energy hasn't been tested against measurement."], "structure": {"cell": {"a": 11.276, "b": 4.038, "c": 11.847, "beta": 116.16}, "sites": [["La", "4i", 0.0543, 0, 0.3571], ["La", "4i", 0.192, 0, 0.1155], ["Ni", "4i", 0.2861, 0, 0.6958], ["Au", "4i", 0.3633, 0, 0.4143], ["Au", "4i", 0.4718, 0, 0.1175]], "relaxed_in": "r²SCAN", "starting_structure": "a calculated one from the Alexandria database"}, "values": {"unscreened_plasma_energy_of_free_electrons_eV": 3.2, "least_unscreened_plasma_energy_over_polarisations_eV": 2.69, "polarisation_of_plasmon_and_onset": "in the direction in which the crystal conducts best", "lowest_plasmon_eV": 11.34, "interband_onset_eV": null, "reflectance_percent": {"450 nm": 53, "550 nm": 54, "633 nm": 56, "650 nm": 56}, "permittivity_at_633_nm": {"ε1": -4.0, "ε2": 17}, "interband_ε2": {"0.5 eV": 77, "0.75 eV": 51, "1 eV": 37, "1.25 eV": 27, "1.5 eV": 21, "2 eV": 16, "3 eV": 9.2, "5 eV": 5.4}, "plasmonic_quality_−ε1/ε2_at_633_nm": 0.24, "colour_CIELAB": {"L*": 78, "a*": 2, "b*": 2, "C*": 2}, "sunlight_absorbed_by_an_opaque_piece_percent": 40, "daylight_through_a_10_nm_film_percent": 29, "width_of_hyperbolic_range_eV": 0.0, "absorption_of_a_small_sphere_in_water_um2_per_um3": {"400 to 700 nm": 21, "700 to 1350 nm": 5.8}, "mean_interband_ε2_from_800_to_2500_nm": 40}, "ground_state": {"method": "r²SCAN", "program": "dft", "energy_above_hull_meV_per_atom": 30, "magnetic_order": "none"}, "notes_on_the_results": {"notes": ["The free electrons' plasma energy is 3.20 eV (3.7 along b, 3.1 nearly perpendicular to the ab plane and 2.7 at 9° from a). The plasmon is given for light polarised in the direction in which the crystal conducts best. That polarisation's ε₁ first rises through zero at 5.19 eV, but with an ε₂ of 5.4 that is too damped to count as a plasmon. The lowest zero that is sharp, or has little loss, is the plasmon at 11.34 eV.", "Up to 8 eV, the mean ε₂ of the transitions between bands has a local peak of 6.8 at 5.8 eV. For light polarised in the direction in which the crystal conducts best, the ε₂ of the transitions between bands is already over 1 at 0.3 eV, the lowest energy that is looked at, so no onset is given. A clear window, in which it stays under 1 just above the plasmon, is looked for only where the plasmon lies under 5 eV.", "At 633 nm, depending on the polarisation, the reflectance runs from 53 to 60%, a contrast of 7 points.", "The absorption of a small sphere of it in water has no strong, clear peak between 0.5 and 5 eV, but rises to 63 μm² per μm³ by 5 eV. The sphere's plasmon needs ε₁ near −3.5 and a small ε₂.", "From 3.39 eV to 5.18 eV, ε₁ is negative for one polarisation and positive for another, and that is the widest of several such stretches. But to count as hyperbolic it has to be larger in size than ε₂ in both, and no such range is 0.05 eV wide. Within that stretch it comes nearest at 4.68 eV, where ε is −0.64 + 5.8i along b and 0.81 + 4.8i at 56° from c."]}, "run_times": {"this_property": ["r²SCAN single point with independent-particle optics (10 atoms, 288 k-points, 144-point k-mesh for the optics, 206 bands, k·p interpolation between the k-points): 73 s on 16 vCPUs (AMD EPYC)."]}}